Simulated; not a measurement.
{"formula": "ScPd4Ag3", "space_group": "I4/mmm", "property": "electric field gradients and quadrupole couplings", "method": {"name": "r²SCAN", "program": "our DFT code", "known_error": "In our tests on 74 crystals, 83 quadrupole couplings of various elements lay typically 10% from the measured ones, and within 25% four times in five, though small ones can be far off."}, "notes": ["The gradients are for atoms at rest. Vzz is the tensor's principal value of largest size. A coupling is the size of eQVzz/h, for the isotope's tabulated quadrupole moment Q (Stone, IAEA, INDC(NDS)-0833, 2021). A site's number counts its element's sites in the structure's order.", "The gradient at Pd is what is left of large parts that cancel. In our repeats of gradients over 0.3 × 10²¹ V/m² that passed our other checks, our DFT code's and VASP's sizes differed by over a quarter at 3 of 36 sites of Pd and 12 of 55 of Pt."], "caution": "Some of these results are doubtful; see the notes after them.", "structure": {"cell": {"a": 4.167, "c": 14.94}, "sites": [["Sc", "2a", 0, 0, 0], ["Pd", "8g", 0, 0.5, 0.1222], ["Ag", "2b", 0, 0, 0.5], ["Ag", "4e", 0, 0, 0.2514]], "relaxed_in": "r²SCAN", "starting_structure": "a calculated one from the Alexandria database"}, "values": {"sites": {"Sc": {"Vzz_1e21_V_per_m2": -0.34, "asymmetry": 0.0, "Vzz_axis": "along c", "isotope": "45Sc", "quadrupole_coupling_size_MHz": 1.81, "highest_NQR_line_MHz": 0.388}, "Pd": {"Vzz_1e21_V_per_m2": -6.29, "asymmetry": 0.43, "isotope": "105Pd", "quadrupole_coupling_size_MHz": 100, "highest_NQR_line_MHz": 29.1}, "Ag1": {"Vzz_1e21_V_per_m2": -5.47, "asymmetry": 0.0}, "Ag2": {"Vzz_1e21_V_per_m2": -1.54, "asymmetry": 0.0}}}, "ground_state": {"method": "r²SCAN", "program": "our DFT code", "energy_above_hull_meV_per_atom": 62, "magnetic_order": "none"}, "notes_on_the_results": {"notes": ["At Pd, Ag1 and Ag2, a coarser mesh of k-points may change the gradient by up to a quarter, or by 0.04 × 10²¹ V/m² where it is small."]}, "run_times": {"this_property": ["Our DFT code, r²SCAN single point with electric field gradients (8 atoms, 3,087 k-points): 15 s on 16 vCPUs (AMD EPYC).", "Our DFT code, r²SCAN single point with electric field gradients (8 atoms, 1,728 k-points): 29 s on 4 vCPUs (AMD EPYC).", "Together these used 5.9 vCPU-minutes."]}}